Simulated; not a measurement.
{"formula": "Ge8Te7Se", "space_group": "R3m", "property": "surface energy and band edges", "of": {"face": "(0 1 -1 2)", "terminations": ["Ge, with 3 Ge at 0.11 Å beneath it as cut", "Te3Se, with 4 Ge at 0.18 Å beneath it as cut"]}, "method": {"name": "r²SCAN+rVV10 on a slab", "program": "dft"}, "notes": ["The cut breaks 9.8 Ge–Te (2.79 to 3.20 Å) and 1.4 Ge–Se (2.62 Å) bonds per nm², for the two new faces together.", "The slab's two sides differ, so its energy and stress are their means, and any pair of numbers is in the order of the terminations.", "The slab is bare and stoichiometric. A learned potential (PET-OMat) chose its cut.", "The values leave out spin–orbit coupling."], "caution": "Some of these results are doubtful; see the notes after them.", "structure": {"cell": {"a": 8.284, "c": 21.624}, "sites": [["Ge", "3a", 0, 0, 0], ["Ge", "3a", 0, 0, 0.4993], ["Ge", "9b", 0.1585, 0.8415, 0.8318], ["Ge", "9b", 0.1654, 0.8346, 0.334], ["Te", "3a", 0, 0, 0.2663], ["Te", "9b", 0.1665, 0.8335, 0.0991], ["Te", "9b", 0.1666, 0.8334, 0.5991], ["Se", "3a", 0, 0, 0.7716]], "relaxed_in": "r²SCAN+rVV10", "starting_structure": "an ordered model of a disordered alloy, made by putting other elements into a structure from the Materials Project or the Crystallography Open Database and relaxing it with the learned potential PET-OMat", "slab": {"atoms": 48, "thickness_A": 17.9, "surface_cell": {"a": 8.28, "b": 8.65, "gamma": 90.0}}}, "values": {"mean_surface_energy_J_per_m2": null, "ionisation_energy_eV": null, "electron_affinity_eV": null}, "ground_state": {"method": "r²SCAN+rVV10", "program": "dft", "energy_above_hull_meV_per_atom": 37, "magnetic_order": "none"}, "notes_on_the_results": {"notes": ["As cut, the slab seems to have an electric field inside, from a polar cut or from charge that passes between its sides, and it wasn't relaxed. Another termination of this face needn't have one. Such a field tilts a slab's levels, and makes its energy depend on its thickness. So its figures are unreliable, and none is given as a value.", "The remaining notes are on the crystal's structure and ground state.", "In r²SCAN+rVV10, a gap as narrow as this crystal's is often half the real one, or less."], "on_the_method": {"known_error": "None applies, since it gives no value."}}, "run_times": {"this_property": ["The learned potential PET-OMat, first guess at the structure, which DFT may not use (16 atoms): 11 s on 4 vCPUs (Intel Xeon).", "The learned potential PET-OMat, screening and relaxations of candidate slabs, 6 runs (at most 128 atoms): from 51 s (1 face) to 4.7 min (12 faces) on 16 vCPUs, summing to 10 min.", "r²SCAN+rVV10 single point, 27 runs: from 20 s (48 atoms, 4 k-points, cell with vacuum) to 6.2 min (80 atoms, 35 k-points, cell with vacuum) on 16 vCPUs (AMD EPYC), summing to 39 min.", "r²SCAN+rVV10 single point, 7 runs (16 atoms): from 35 s (80 k-points) to 3.5 min (441 k-points) on 4 vCPUs, summing to 9.7 min.", "r²SCAN+rVV10 relaxation in a fixed cell, 3 runs (6 k-points, cell with vacuum): from 55 s (48 atoms, 5 steps) to 2.5 min (80 atoms, 6 steps) on 16 vCPUs (AMD EPYC), summing to 5.5 min.", "r²SCAN+rVV10 relaxation in a fixed cell (48 atoms, 6 k-points, cell with vacuum, 5 steps): 5 s on one H100 GPU.", "r²SCAN+rVV10 single point with band energies, 2 runs (80 atoms, 12 k-points, bands at 17 k-points, cell with vacuum): 4.4 to 4.5 min each on 16 vCPUs (AMD EPYC).", "r²SCAN+rVV10 single point with band energies, 2 runs (16 atoms, bands at 1 k-point): 18 s (50 k-points) and 22 s (4×4×4 k-mesh) on 4 vCPUs (AMD EPYC).", "HSE06 single point with band energies (16 atoms, 50 k-points, bands at 3 k-points): 1.8 min on 16 vCPUs (AMD EPYC).", "HSE06 single point, 2 runs (48 atoms, 4 k-points, cell with vacuum): 31 to 33 min each on 32 vCPUs (AMD EPYC).", "Together these used 52 vCPU-hours and 5 s of an H100.", "These runs were for 12 cuts of its faces together."]}}